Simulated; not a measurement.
{"formula": "FePt2Cu2", "space_group": "C2/m", "property": "electric field gradients and quadrupole couplings", "method": {"name": "r²SCAN", "program": "dft", "known_error": "These runs use the DFT code's usual PAW data, as the ground state did."}, "notes": ["The gradients are for atoms at rest. Vzz is the tensor's principal value of largest size. A coupling is the size of eQVzz/h, for the isotope's tabulated quadrupole moment Q (Stone, IAEA, INDC(NDS)-0833, 2021).", "Spin–orbit coupling is left out, which can move the gradients at and beside Pt. In our tests it moved some heavy elements' by next to nothing, and Bi's in Bi₂Se₃ by over half.", "We haven't compared a gradient at Pt with measurement, so the known error doesn't cover it.", "The gradients are those of the magnetic state, whose order, uneven filling of the orbitals or slight distortion can give a site a gradient or an asymmetry that the structure's symmetry forbids. Where it makes a site's atoms differ, the largest is given. An NQR line leaves out the hyperfine field of that order, which would split it.", "The remaining notes are on the crystal's structure and ground state.", "r²SCAN puts the magnetic metals Cr, Fe and Co too low in energy beside many of their compounds, so one that has been made can seem unstable, most of all where that element is among its competing phases.", "r²SCAN can give a metal moments that are too large, or that the real one lacks, and can choose the wrong order."], "caution": "Some of these results are doubtful; see the notes after them.", "structure": {"cell": {"a": 8.207, "b": 3.799, "c": 5.77, "beta": 132.18}, "sites": [["Fe", "2a", 0, 0, 0], ["Pt", "4i", 0.407, 0, 0.197], ["Cu", "4i", 0.1942, 0, 0.589]], "relaxed_in": "r²SCAN", "starting_structure": "a calculated one from the Alexandria database"}, "values": {"sites": {"Fe": {"Vzz_1e21_V_per_m2": 4.06, "asymmetry": 0.21}, "Pt": {"Vzz_1e21_V_per_m2": -7.0, "asymmetry": 0.42, "Vzz_axis": "at 87° to its shortest bond (to Fe)"}, "Cu": {"Vzz_1e21_V_per_m2": 1.32, "asymmetry": 0.83, "isotope": "63Cu", "quadrupole_coupling_size_MHz": 7.03, "highest_NQR_line_MHz": 3.9}}}, "ground_state": {"method": "r²SCAN", "program": "dft", "energy_above_hull_meV_per_atom": 70, "magnetic_order": "ferromagnetic"}, "notes_on_the_results": {"notes": ["By Löwdin's projections in the DFT code, Pt's d orbitals hold 9.14 electrons, and dxy + dx²−y² − (dxz + dyz)/2 − dz² is 0.00, with z along the axis of Vzz. These counts move charge from anions to cations, so they compare only between sites with like neighbours, and to about 0.03 electron. A positive imbalance makes Vzz more positive, but uneven p orbitals, which aren't counted, often outweigh it.", "The gradient at Pt is what is left of large parts that cancel.", "At Fe and Cu, a coarser mesh of k-points may change the gradient by up to a quarter, or by 0.04 × 10²¹ V/m² where it is small.", "Where the asymmetry is near 1, Vzz's sign and axis say little."]}, "run_times": {"this_property": ["r²SCAN single point with electric field gradients (5 atoms, 6,000 k-points, spin-polarised): 1.7 min on 16 vCPUs (Intel Xeon).", "r²SCAN single point with electric field gradients on a coarser k-mesh as a check (5 atoms, 2,916 k-points, spin-polarised): 1.7 min on 16 vCPUs (Intel Xeon).", "r²SCAN single point (5 atoms, 1,296 k-points, spin-polarised): 16 s on 16 vCPUs (AMD EPYC).", "Together these used 59 vCPU-minutes."]}}